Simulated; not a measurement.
{"formula": "Pr3Ir4Ge13", "space_group": "Pm-3n", "property": "orbital make-up of the electronic states", "method": {"name": "r²SCAN, with Löwdin's projections of the states", "program": "our DFT code", "known_error": "In our tests on 61 crystals, our DFT code and VASP agreed within 0.05 eV on a centre and 1 point on a share nine times in ten, but another choice of orbitals often changes a share by 10 to 60% of itself, and typically moves a centre by 0.1 eV, or by 0.3 for an early metal's d and 0.7 for a metal's p."}, "notes": ["Our DFT code projects the states on free atoms' orbitals, made orthogonal by Löwdin's method, and our own script averages over energy, so counts and shares are approximate.", "A shell's centre is the mean energy of the middle 80% of its filled states, over all its element's atoms, and its marks are the means around their 10% and 90% points. Its count includes its share of the bonds, so a formally empty shell has one too.", "Energies are from the Fermi level, and states are counted down to −12 eV, or −17 for Pr 5d, Ge 4s and Ge 4p. A shell may have gaps between its marks, so its centre is a mean and needn't be a level. Weight in a distant band can pull a mark far out, and the centre too.", "Densities of states are of both spins, and are converged to about 5%, except beside narrow peaks and in dips. Those at the Fermi level are averaged over about 0.1 eV, so beside a steep edge they take in its tail.", "The rest of the states lies in shells that aren't named, such as most elements' outer s, or in no orbital, as between the atoms. Most metals' empty p shells aren't projected on, so their neighbours' counts and shares take in part of that weight.", "The d shell of Pr is wide enough to take in part of the neighbours' states, so its weight in the filled states and at the Fermi level can be too high.", "These states are calculated without spin–orbit coupling, which would split Ir 5d.", "The remaining notes are on the crystal's structure and ground state.", "Pr is calculated as trivalent, with its 4f electrons held in the core, so their moment and levels are left out. Its PAW file is pslibrary's, regenerated with an added f projector that was set by agreement with VASP.", "The ground state's values with spin–orbit coupling are our DFT code's without it, plus the changes that VASP finds in r²SCAN, since our DFT code can't add it with our PAW files that hold 4f electrons in the core."], "values": {"filled_shells": {"Pr 5d": {"electrons_per_atom": 2.3, "centre_eV": -3.53, "lower_mark_eV": -9.1, "upper_mark_eV": -0.7}, "Ir 5d": {"electrons_per_atom": 8.0, "centre_eV": -3.58, "lower_mark_eV": -5.9, "upper_mark_eV": -1.6}, "Ge 4s": {"electrons_per_atom": 1.5, "centre_eV": -8.62, "lower_mark_eV": -11.3, "upper_mark_eV": -3.2}, "Ge 4p": {"electrons_per_atom": 2.6, "centre_eV": -3.56, "lower_mark_eV": -8.1, "upper_mark_eV": -0.9}}, "states_at_the_fermi_level_per_eV_per_atom": 0.38, "mean_states_per_eV_per_atom_in_ranges_from_the_fermi_level": {"−1.5 to 0 eV": 0.42, "−0.3 to 0 eV": 0.36, "0 to 0.3 eV": 0.24, "0 to 1.5 eV": 0.33}, "shares_at_the_fermi_level_percent": {"Ge 4p": 52, "Ir 5d": 16, "Pr 5d": 16, "Ge 4s": 10, "the rest": 6}, "states_at_the_fermi_level_per_eV_per_atom_of_its_element": {"Pr 5d": 0.39, "Ir 5d": 0.3, "Ge 4s": 0.061, "Ge 4p": 0.3}}, "structure": {"cell": {"a": 9.118}, "sites": [["Pr", "6c", 0.25, 0, 0.5], ["Ir", "8e", 0.25, 0.25, 0.25], ["Ge", "2a", 0, 0, 0], ["Ge", "24k", 0, 0.1443, 0.2991]], "relaxed_in": "r²SCAN", "starting_structure": "a calculated one from the Materials Project"}, "ground_state": {"method": "r²SCAN", "program": "our DFT code", "energy_above_hull_meV_per_atom": 86, "magnetic_order_without_4f_moments": "none"}, "notes_on_the_results": {"notes": ["Within 1.5 eV of the Fermi level the density of states, per eV and atom and averaged over about 0.1 eV, is highest (0.68) at −1.30 eV. Within 1.5 eV of the Fermi level it is lowest (0.17) at +0.20 eV."]}, "run_times": {"this_property": ["Our DFT code, r²SCAN single point with density of states (40 atoms, 4×4×4 k-mesh, 8×8×8 k-mesh for the density of states): 2.8 min on 16 vCPUs (Intel Xeon)."]}}